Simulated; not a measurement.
{"formula": "Al2O3", "space_group": "R-3c", "property": "shifts of the vibrations at Γ with pressure", "method": {"name": "harmonic modes at Γ, from force constants by perturbation theory in r²SCAN, in cells with 2% less and more volume, with the shape and atoms relaxed", "program": "The DFT code, with our own scripts for the modes and their slopes", "known_error": "In our tests on 14 insulators without moments, half of 62 measured slopes, all under 10 cm⁻¹ per GPa, were met within 0.4, and nine in ten within 1.1."}, "notes": ["A Grüneisen parameter is −d ln ν/d ln V, and a slope is that times the frequency over the bulk modulus, both at zero pressure and 0 K.", "Polar modes are taken at their transverse frequencies.", "In our tests, two codes' Grüneisen parameters differed by up to 0.15 for lines above 170 cm⁻¹, and mostly by up to 0.4 for those from 90 to 150, and none under 90 was compared.", "The remaining notes are on the crystal's structure and ground state.", "The gap in r²SCAN is typically 20 to 30% too narrow, by our tests."], "structure": {"cell": {"a": 4.759, "c": 12.995}, "sites": [["Al", "12c", 0, 0, 0.1481], ["O", "18e", 0.3064, 0, 0.25]], "relaxed_in": "r²SCAN", "starting_structure": "a measured one from the Crystallography Open Database"}, "values": {"highest_mode_slope_cm-1_per_GPa": 3.9, "highest_mode_gruneisen_parameter": 1.32, "least_gruneisen_parameter_of_modes_from_50_cm-1": 0.93, "modes": [{"frequency_cm-1": 380, "symmetry": "Eg", "allowed_in": "Raman", "gruneisen_parameter": 0.93, "slope_cm-1_per_GPa": 1.4, "kinetic_energy_and_motion": "O 97%"}, {"frequency_cm-1": 419, "symmetry": "A1g", "allowed_in": "Raman", "gruneisen_parameter": 1.33, "slope_cm-1_per_GPa": 2.2, "kinetic_energy_and_motion": "Al 98%"}, {"frequency_cm-1": 432, "symmetry": "Eg", "allowed_in": "Raman", "gruneisen_parameter": 1.75, "slope_cm-1_per_GPa": 3.0, "kinetic_energy_and_motion": "O 56%, Al 44%"}, {"frequency_cm-1": 448, "symmetry": "Eg", "allowed_in": "Raman", "gruneisen_parameter": 1.05, "slope_cm-1_per_GPa": 1.8, "kinetic_energy_and_motion": "Al 71%, O 29%"}, {"frequency_cm-1": 578, "symmetry": "Eg", "allowed_in": "Raman", "gruneisen_parameter": 1.25, "slope_cm-1_per_GPa": 2.8, "kinetic_energy_and_motion": "Al 79%, O 21%"}, {"frequency_cm-1": 582, "symmetry": "A2u", "allowed_in": "infrared", "gruneisen_parameter": 1.99, "slope_cm-1_per_GPa": 4.5, "kinetic_energy_and_motion": "O 89%; stretches Al–O"}, {"frequency_cm-1": 635, "symmetry": "Eu", "allowed_in": "infrared", "gruneisen_parameter": 1.42, "slope_cm-1_per_GPa": 3.5, "kinetic_energy_and_motion": "O 94%"}, {"frequency_cm-1": 645, "symmetry": "A1g", "allowed_in": "Raman", "gruneisen_parameter": 1.44, "slope_cm-1_per_GPa": 3.6, "kinetic_energy_and_motion": "O 98%; stretches Al–O"}, {"frequency_cm-1": 751, "symmetry": "Eg", "allowed_in": "Raman", "gruneisen_parameter": 1.55, "slope_cm-1_per_GPa": 4.5, "kinetic_energy_and_motion": "O 96%; stretches Al–O"}, {"frequency_cm-1": 758, "symmetry": "A2g", "allowed_in": "neither Raman nor infrared", "gruneisen_parameter": 1.32, "slope_cm-1_per_GPa": 3.9, "kinetic_energy_and_motion": "O 99%; stretches Al–O"}], "other_modes_as_cm-1_and_gruneisen_parameter": [[306, 1.95], [384, 1.68], [399, 1.19], [440, 1.39], [538, 0.99], [570, 1.99], [604, 1.09], [700, 1.08]], "bulk_modulus_GPa": 256, "percent_change_of_axes_for_1_percent_of_volume": {"a": 0.32, "c": 0.35}}, "measured": ["The measured highest Raman-active phonon that isn't an LO mode is 751 cm⁻¹, by Raman spectroscopy, on a polycrystal (Kargar et al., arXiv:1803.08954, 2018).", "A measured frequency includes anharmonicity, which a harmonic one leaves out, and a mode that the measurement doesn't see can lie higher.", "Measured: bulk modulus 257 GPa (corundum).", "Measured: bulk modulus 257 GPa (corundum, isothermal).", "Measured: bulk modulus 239 GPa (powder, X-ray diffraction under hydrostatic compression)."], "ground_state": {"method": "r²SCAN", "program": "dft", "energy_above_hull_meV_per_atom": 0, "magnetic_order": "none"}, "notes_on_the_results": {"notes": ["A separate calculation of its harmonic spectrum, by frozen waves, found no imaginary mode at its own wavevectors."]}, "run_times": {"this_property": ["r²SCAN relaxation in a fixed cell, 5 runs (10 atoms, 448 k-points): from 4 s (3 steps) to 12 s (4 steps) on 16 vCPUs, summing to 37 s.", "r²SCAN DFPT Γ-point phonons with their ground state, 3 runs (10 atoms, 100 k-points): 11 to 16 s each on 16 vCPUs (AMD EPYC), summing to 43 s.", "Together these used 21 vCPU-minutes."]}}